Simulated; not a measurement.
{"formula": "NbNiRhCu", "space_group": "I-4m2", "property": "relaxed structure and formation energy", "method": {"name": "r²SCAN", "program": "dft", "known_error": "On alloys and other crystals with few anions or none in our tests, it missed measured formation enthalpies by 0.05 eV per atom and volumes by 1.5% on average. Its competing phases and elements may have used any of our builds. Put on one zero, their energies agreed within 0.13 meV per atom in nine of ten, but about one magnetic run in fifty ended in another state."}, "notes": ["A learned potential took the relaxation's first steps, and DFT finished it. No distortion of lower symmetry was looked for, except any that an order of spins or orbitals brings, so the crystal may be unstable against one.", "The hull is built from a list of measured and predicted phases of these elements, in the same method. Most of those were relaxed by a learned potential and then loosely by DFT, which in a few left the potential's cell as it was.", "In our tests the cohesive energies of 22 transition metals missed by 0.4 eV per atom on average, and a compound carries its elements' errors in proportion.", "The states at the Fermi level are averaged over about 0.1 eV.", "The formation energy is relative to bcc Nb, ferromagnetic fcc Ni, fcc Rh and fcc Cu.", "Our list of phases has no other structure of this formula, so none was compared."], "values": {"formation_energy_eV_per_atom": -0.309, "energy_above_hull_meV_per_atom": 0, "cohesive_energy_eV_per_atom": 5.41, "band_gap_eV": 0.0, "states_at_fermi_level_per_eV_per_atom": 0.47, "unenhanced_sommerfeld_coefficient_mJ_per_K2_per_mol_of_atoms": 1.1, "density_g_per_cm3": 9.93, "volume_Å3_per_atom": 13.3, "magnetic_order": "none", "dimensions_of_bonding": 3, "is_polar": false, "nearest_neighbours_Å": {"Nb–Ni": 2.64, "Nb–Rh": 2.64, "Ni–Cu": 2.64}, "neighbours": {"Nb": "4 Ni at 2.64 Å, 4 Rh at 2.64 Å and 4 Cu at 2.70 Å [cuboctahedron]", "Ni": "4 Nb at 2.64 Å, 4 Cu at 2.64 Å and 4 Rh at 2.70 Å [cuboctahedron]", "Rh": "4 Nb at 2.64 Å, 4 Cu at 2.64 Å and 4 Ni at 2.70 Å [cuboctahedron]", "Cu": "4 Ni at 2.64 Å, 4 Rh at 2.64 Å and 4 Nb at 2.70 Å [cuboctahedron]"}, "shortest_distances_of_other_pairs_Å": {"Nb–Nb": 3.81, "Ni–Ni": 3.81, "Rh–Rh": 3.81, "Cu–Cu": 3.81}, "lowest_mixture_of_other_formulas": [{"formula": "NbRh2Cu", "space_group": "Fm-3m", "share_of_atoms": 0.444, "formation_energy_eV_per_atom": -0.413, "structure_is_by_analogy": true}, {"formula": "NbNi3", "space_group": "Pmmn", "share_of_atoms": 0.333, "formation_energy_eV_per_atom": -0.281, "structure_is_from": "the Materials Project"}, {"formula": "Cu", "share_of_atoms": 0.139}, {"formula": "Nb2Rh", "space_group": "P4_2/mnm", "share_of_atoms": 0.083, "formation_energy_eV_per_atom": -0.365, "structure_is_from": "Alexandria"}], "energy_above_that_mixture_meV_per_atom": -1}, "structure": {"cell": {"a": 3.812, "c": 7.322}, "sites": [["Nb", "2a", 0, 0, 0], ["Ni", "2c", 0, 0.5, 0.25], ["Rh", "2d", 0, 0.5, 0.75], ["Cu", "2b", 0, 0, 0.5]], "relaxed_in": "r²SCAN", "before_relaxation": {"source": "a calculated one from the Alexandria database", "space_group": "I-4m2", "cell": {"a": 3.847, "c": 7.43}, "sites": [["Nb", "2a", 0, 0, 0], ["Ni", "2c", 0, 0.5, 0.25], ["Rh", "2d", 0, 0.5, 0.75], ["Cu", "2b", 0, 0, 0.5]]}}, "notes_on_the_results": {"notes": ["No lower state came from starting with parallel or opposed spins."]}, "run_times": {"relaxation_and_ground_state": ["The learned potential PET-OMat, first guess at the structure, which DFT may not use (4 atoms): 8 s on 4 vCPUs (AMD EPYC).", "r²SCAN single point, 8 runs: from 7 s (4 atoms, 600 k-points, light settings) to 41 s (8 atoms, 300 k-points, spin-polarised, light settings) on 4 vCPUs (AMD EPYC), summing to 2.2 min.", "r²SCAN relaxation (4 atoms, 800 k-points, 5 steps): 13 s on 4 vCPUs (AMD EPYC).", "r²SCAN relaxation (4 atoms, 3,888 k-points, 4 steps): 12 s on 16 vCPUs (AMD EPYC).", "r²SCAN single point with band energies (4 atoms, 800 k-points, bands at 336 k-points): 19 s on 4 vCPUs (AMD EPYC).", "Together these used 15 vCPU-minutes."]}}